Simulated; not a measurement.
{"series": "XPS lines: Ti in place of the oxide's cation at the interface, for amorphous Al₂O₃ between electrodes, by the electrode", "what_changes": "the electrode. The atom with the hole differs too, as each member says", "about": "These values are gathered from the members' own records, and the series may have further members that aren't given here. A pair of members is compared in the methods that have both. The methods disagree on it if two put it in opposite orders, each by more than any stated margin, and it's otherwise too close to tell if one is within that margin. Signs are counted likewise. A percentage is null where the mean size is within the margin. Agreement between methods doesn't show that they're right.", "quantities": [{"quantity": "the change that the defect makes in an atom's O 1s binding energy, in eV", "methods_and_checks": ["XPS binding energies by ΔSCF in VASP 6.6.1, with plane waves to 420 eV and PAW potentials, in the meta-GGA r²SCAN, the meta-GGA LAK and the GGA PBEsol, each self-consistent. A binding energy is the total energy with one core electron taken from one atom, less the ground state's, with the atoms held. The valence electrons relax about the hole. The hole is spherical and has no spin, and the other core electrons are frozen, so there are no multiplets, spin–orbit splittings, satellites or widths. The structures were relaxed beforehand in our DFT code's r²SCAN. The runs have the one k-point (¼, ¼, 0), 0.2 eV of Gaussian smearing and no spin. The electron goes to the Fermi level, so the cell stays neutral. The hole's periodic images are removed by this study's own model of a Gaussian charge between grounded plates, with the oxide's calculated optical permittivity. The metal's electrons screen the hole, partly on its own atom, whose gain is counted in the bands within about 1 eV of the Fermi level. Holes are made only in the metal and within about 5.5 Å of it, since in so small a cell a further one and its images can pull the oxide's conduction band down to the Fermi level. The defect has the lowest form that a search found near its site, from starts that were built by rule or proposed by learned potentials. It's named as it was built, and its bonds show what it became. Only a few of the added and near atoms have a hole. Most near ones were picked for a bond to an added atom or for the largest change of their potential in our DFT code, so they aren't typical. The Fermi level sets its charge. Its own images are removed by that model too, with the static permittivity and a charge that is fitted to the far atoms' levels. Each binding energy is calculated as a difference from the same line in a gas, and put on an absolute scale by the measured O 1s at 539.9 eV in H₂O (as given in Huang, J. Chem. Theory Comput., 20, 7990, 2024). A shift uses no measured value. Against measurements, this study's HSE06 values (r²SCAN's at metals) were off on average by 0.32 eV (28.4%) in 55 shifts of atoms at interfaces or defects (with the right sign in 50 of the 51 of 0.3 eV or more), 0.33 eV (12.1%) in 16 shifts between layers (with the right sign in 16 of the 16 of 0.3 eV or more) and 0.42 eV (42% of a typical shift of 1 eV) in 38 lines counted from another element's or from a metal's Fermi level. Our marks are 25% with nine right signs in ten for each of the first two groups, and 0.5 eV for the third. By those, the first misses. Without GeO₂'s values, whose miss led us to change Ge's PAW file, the first group was 0.29 eV (26.6%) off, and the first misses. 49 more measured values have no calculated one. A measured peak's assignment to a bonding is itself often inferred, and some were measured on another shell, as Ga's and Ge's 3d. Of the shifts in the first two groups, O's 12 were 0.50 eV (32.1%) off. As a test of the frozen core, HSE06's shifts between gas molecules were set against all-electron ΔSCF in PySCF: O 1s was, on average over 15 shifts, 0.02 eV (1%) off. Each value is one atom's, in one small model, and atoms of one bonding differ by a few tenths of an eV in a glass. The core is frozen but for the hole."], "members": [{"member": "Mo(110) with 6.2 more O per nm²: Ti in place of Al (built at Al113), 2.3 Å into the amorphous Al₂O₃ from the electrode's outer plane at interface 1: O97, 3.3 Å from the defect's centre, with bonds to three Mo", "note": "With the defect, O97 lies 2.7 Å from its own site in the clean stack; 13 bonds beyond the defect's own atoms have formed or broken, so the changes include a rearrangement of the stack.", "r²SCAN": -0.62, "LAK": -0.79, "PBEsol": -0.37}, {"member": "TiN(001) with 5.2 more O per nm²: Ti in place of Al (built at Al175), 2.2 Å into the amorphous Al₂O₃ from the electrode's outer plane at interface 1: O150, bonded to the added Ti, with bonds to two Al and one Ti", "r²SCAN": 0.19, "LAK": 0.18, "PBEsol": 0.17}], "agreement": {"margin": 0.1, "all methods": {"on_each_member's_sign": {"agree": 2, "disagree": 0}, "on_each_pair's_order": {"agree": 1, "disagree": 0}}, "LAK against r²SCAN": {"on_each_member's_sign": {"agree": 2, "disagree": 0}, "on_each_pair's_order": {"agree": 1, "disagree": 0}, "mean_difference": -0.09, "mean_absolute_difference_as_percent_of_the_mean_size": 22.2, "mean_absolute_difference_in_changes_between_members_as_percent_of_their_mean_size": 19.8}, "PBEsol against r²SCAN": {"on_each_member's_sign": {"agree": 2, "disagree": 0}, "on_each_pair's_order": {"agree": 1, "disagree": 0}, "mean_difference": 0.115, "mean_absolute_difference_as_percent_of_the_mean_size": 33.3, "mean_absolute_difference_in_changes_between_members_as_percent_of_their_mean_size": 33.3}}}, {"quantity": "the added atom's Ti 2p₃/₂ binding energy from the Fermi level, in eV", "methods_and_checks": ["XPS binding energies by ΔSCF in VASP 6.6.1, with plane waves to 420 eV and PAW potentials, in the meta-GGA r²SCAN, the meta-GGA LAK and the GGA PBEsol, each self-consistent. A binding energy is the total energy with one core electron taken from one atom, less the ground state's, with the atoms held. The valence electrons relax about the hole. The hole is spherical and has no spin, and the other core electrons are frozen, so there are no multiplets, spin–orbit splittings, satellites or widths. The structures were relaxed beforehand in our DFT code's r²SCAN. The runs have the one k-point (¼, ¼, 0), 0.2 eV of Gaussian smearing and no spin. The electron goes to the Fermi level, so the cell stays neutral. The hole's periodic images are removed by this study's own model of a Gaussian charge between grounded plates, with the oxide's calculated optical permittivity. The metal's electrons screen the hole, partly on its own atom, whose gain is counted in the bands within about 1 eV of the Fermi level. Holes are made only in the metal and within about 5.5 Å of it, since in so small a cell a further one and its images can pull the oxide's conduction band down to the Fermi level. The defect has the lowest form that a search found near its site, from starts that were built by rule or proposed by learned potentials. It's named as it was built, and its bonds show what it became. Only a few of the added and near atoms have a hole. Most near ones were picked for a bond to an added atom or for the largest change of their potential in our DFT code, so they aren't typical. The Fermi level sets its charge. Its own images are removed by that model too, with the static permittivity and a charge that is fitted to the far atoms' levels. Each binding energy is calculated as a difference from the same line in a gas, and put on an absolute scale by the measured Ti 2p₃/₂ at 465.4 eV in TiCl₄ (as given in Kahk, Faraday Discuss., 236, 364, 2022). A shift uses no measured value. Against measurements, this study's HSE06 values (r²SCAN's at metals) were off on average by 0.32 eV (28.4%) in 55 shifts of atoms at interfaces or defects (with the right sign in 50 of the 51 of 0.3 eV or more), 0.33 eV (12.1%) in 16 shifts between layers (with the right sign in 16 of the 16 of 0.3 eV or more) and 0.42 eV (42% of a typical shift of 1 eV) in 38 lines counted from another element's or from a metal's Fermi level. Our marks are 25% with nine right signs in ten for each of the first two groups, and 0.5 eV for the third. By those, the first misses. Without GeO₂'s values, whose miss led us to change Ge's PAW file, the first group was 0.29 eV (26.6%) off, and the first misses. 49 more measured values have no calculated one. A measured peak's assignment to a bonding is itself often inferred, and some were measured on another shell, as Ga's and Ge's 3d. As a test of the frozen core, HSE06's shifts between gas molecules were set against all-electron ΔSCF in PySCF: Ti 2p was, in one shift, 0.29 eV (7%) too large. Each value is one atom's, in one small model, and atoms of one bonding differ by a few tenths of an eV in a glass. The core is frozen but for the hole."], "members": [{"member": "Mo(110) with 6.2 more O per nm²: Ti in place of Al (built at Al113), 2.3 Å into the amorphous Al₂O₃ from the electrode's outer plane at interface 1: Ti260, added, with bonds to four O and two Mo", "note": "With the defect, O97 lies 2.7 Å from its own site in the clean stack; 13 bonds beyond the defect's own atoms have formed or broken, so the changes include a rearrangement of the stack. In r²SCAN, LAK and PBEsol the hole on Ti260 with the defect takes much of an electron from the metal, so its line is a well-screened state's, up to about 1 eV under the poorly screened one.", "r²SCAN": 455.79, "LAK": 455.69, "PBEsol": 456.12}, {"member": "TiN(001) with 5.2 more O per nm²: Ti in place of Al (built at Al175), 2.2 Å into the amorphous Al₂O₃ from the electrode's outer plane at interface 1: Ti313, added, with bonds to five O and one N", "note": "In r²SCAN, LAK and PBEsol the hole on Ti313 with the defect takes much of an electron from the metal, so its line is a well-screened state's, up to about 1 eV under the poorly screened one.", "r²SCAN": 456.81, "LAK": 456.74, "PBEsol": 457.04}], "agreement": {"margin": 0.1, "all methods": {"on_each_member's_sign": {"agree": 2, "disagree": 0}, "on_each_pair's_order": {"agree": 1, "disagree": 0}}, "LAK against r²SCAN": {"on_each_member's_sign": {"agree": 2, "disagree": 0}, "on_each_pair's_order": {"agree": 1, "disagree": 0}, "mean_difference": -0.085, "mean_absolute_difference_as_percent_of_the_mean_size": 0.0, "mean_absolute_difference_in_changes_between_members_as_percent_of_their_mean_size": 2.9}, "PBEsol against r²SCAN": {"on_each_member's_sign": {"agree": 2, "disagree": 0}, "on_each_pair's_order": {"agree": 1, "disagree": 0}, "mean_difference": 0.28, "mean_absolute_difference_as_percent_of_the_mean_size": 0.1, "mean_absolute_difference_in_changes_between_members_as_percent_of_their_mean_size": 9.8}}}]}